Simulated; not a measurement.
{"formula": "Sr5Bi3H", "space_group": "I4/mcm", "property": "relaxed structure and formation energy", "method": {"name": "r²SCAN+rVV10", "program": "our DFT code"}, "notes": ["A learned potential took the relaxation's first steps, and DFT finished it. No distortion of lower symmetry was looked for, except any that an order of spins or orbitals brings, so the crystal may be unstable against one.", "The values with spin–orbit coupling rest on a further run, with no atom moved. All the others leave it out. In our tests on six compounds, our DFT code and VASP differed by 0.01 eV per atom on average in the coupling's effect on the formation energy.", "The hull is built from a list of measured and predicted phases of these elements, in the same method. Most of those were relaxed by a learned potential and then loosely by DFT, which in a few left the potential's cell as it was.", "Without spin–orbit coupling, which lowers free atoms of Tl, Pb, Bi and Po, the cohesive energy is too high.", "A label such as Sr1 counts that element's sites, in the structure's order.", "The formation energy is relative to fcc Sr (ferromagnetic in r²SCAN+rVV10, unlike the real metal; the moments lower that metal by about 8 meV per Sr atom), rhombohedral Bi and H₂ molecules.", "Without spin–orbit coupling, the gap in r²SCAN+rVV10 of a compound of Pb, Bi or Po can be far wider than the real one, as it is in PbTe and Bi₂Te₃.", "With spin–orbit coupling a gap in r²SCAN+rVV10 is usually too narrow, so it needn't be nearer the real one than the gap without."], "values": {"formation_energy_eV_per_atom": -1.076, "energy_above_hull_meV_per_atom": 0, "cohesive_energy_eV_per_atom": 3.26, "band_gap_eV": 0.74, "gap_is_direct": false, "least_direct_gap_eV": 1.14, "density_g_per_cm3": 5.84, "volume_Å3_per_atom": 33.67, "magnetic_order": "none", "formation_energy_with_spin_orbit_eV_per_atom": -1.057, "band_gap_with_spin_orbit_eV": 0.33, "least_direct_gap_with_spin_orbit_eV": 0.9, "dimensions_of_bonding": 3, "is_polar": false, "nearest_neighbours_Å": {"Sr–H": 2.49, "Sr–Bi": 3.27}, "neighbours": {"Sr1": "6 Bi (4 at 3.44 and 2 at 3.67 Å) and 8 Sr at 4.04 Å", "Sr2": "1 H at 2.49 Å, 5 Bi (1 at 3.27, 2 at 3.47 and 2 at 3.80 Å) and 7 Sr at 3.85 to 4.18 Å", "Bi1": "10 Sr (2 at 3.67 and 8 at 3.80 Å)", "Bi2": "8 Sr (2 at 3.27, 2 at 3.44 and 4 at 3.47 Å)", "H": "4 Sr at 2.49 Å [HSr₄ tetrahedron, angles 101 to 114°]"}, "shortest_distances_of_other_pairs_Å": {"Bi–Bi": 3.97}, "lowest_mixture_of_other_formulas": [{"formula": "Sr3Bi2", "space_group": "R-3", "share_of_atoms": 0.556, "formation_energy_eV_per_atom": -1.116, "structure_is_by_analogy": true}, {"formula": "Sr2BiH", "space_group": "P4/nmm", "share_of_atoms": 0.444, "formation_energy_eV_per_atom": -1.006, "structure_is_by_analogy": true}], "energy_above_that_mixture_meV_per_atom": -9}, "structure": {"cell": {"a": 9.081, "c": 14.7}, "sites": [["Sr", "4c", 0, 0, 0], ["Sr", "16l", 0.1498, 0.6498, 0.1422], ["Bi", "4a", 0, 0, 0.25], ["Bi", "8h", 0.3454, 0.8454, 0], ["H", "4b", 0, 0.5, 0.25]], "relaxed_in": "r²SCAN+rVV10", "before_relaxation": {"source": "a guess, made by putting other elements into another crystal's structure, and relaxing or resizing it with learned potentials", "space_group": "I4/mcm", "cell": {"a": 9.154, "c": 14.715}, "sites": [["Sr", "4c", 0, 0, 0], ["Sr", "16l", 0.1483, 0.6483, 0.1418], ["Bi", "4a", 0, 0, 0.25], ["Bi", "8h", 0.345, 0.845, 0], ["H", "4b", 0, 0.5, 0.25]]}}, "notes_on_the_results": {"notes": ["Another structure of this formula, one built by analogy with a form of Sr₅As₃H, in space group P6_3/mcm, lies 2 meV per atom below the crystal, which counts as a tie, and its volume is about 3% smaller.", "The relaxed crystal is itself among the listed phases, one built by analogy with a form of Ca₅Sn₃H.", "No moments survive from a start with parallel spins.", "The band gap is indirect, from a point near k = (0, 0, 0.35) to the zone-boundary point k = (0.5, 0.5, 0). The least direct gap lies at a point near k = (0.3, 0.3, 0). Here k is in the reciprocal axes of the conventional cell."], "on_the_method": {"known_error": "On compounds with a large volume per atom in our tests, it missed measured formation enthalpies by 0.06 eV per atom and volumes by 1.7% on average. Its competing phases and elements may have used any of our builds. Put on one zero, their energies agreed within 0.13 meV per atom in nine of ten, but about one magnetic run in fifty ended in another state."}}, "run_times": {"relaxation_and_ground_state": ["The learned potential PET-MAD, first guess at the structure, which DFT may not use (18 atoms): 16 s on 4 vCPUs (AMD EPYC).", "Our DFT code, r²SCAN+rVV10 single point, 3 runs (18 atoms): from 6 s (3×3×3 k-mesh) to 10 s (75 k-points) on 4 vCPUs (AMD EPYC), summing to 25 s.", "Our DFT code, r²SCAN+rVV10 relaxation (18 atoms, 32 k-points, 5 steps): 13 s on 16 vCPUs (Intel Xeon).", "Our DFT code, r²SCAN+rVV10 single point with band energies, 3 runs (18 atoms, 75 k-points): from 7 s (bands at 10 k-points) to 26 s (bands at 36 k-points) on 16 vCPUs, summing to 42 s.", "Our DFT code, r²SCAN+rVV10+SOC single point with band energies, 2 runs (18 atoms, 3×3×3 k-mesh): 10 s (with a search for the band edges over many further k-points) and 34 s (bands at 12 k-points) on 16 vCPUs.", "Together these used 29 vCPU-minutes."]}}